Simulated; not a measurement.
{"formula": "Nd3CoAlS7", "space_group": "P6_3", "property": "magnetic ground state among collinear orders", "method": {"name": "r²SCAN", "program": "our DFT code", "known_error": "On insulators without a U in our tests, it told rightly whether a magnet has a net moment or is an antiferromagnet in 124 of 135, missed measured ordered moments by 0.4 μB on average, and gave an order to 9 of 22 that really have none. Its competing phases and elements may have used one too. Put on one zero, their energies agreed within 0.13 meV per atom in nine of ten, but about one magnetic run in fifty ended in another state."}, "notes": ["The moments are spins alone, and a site's is that within a sphere whose radius is about 0.4 of its atom's shortest bond.", "A label such as S2 counts that element's sites, in the structure's order.", "Nd is calculated as trivalent, with its 4f electrons held in the core, so their moment and levels are left out. Its PAW file is pslibrary's, regenerated with an added f projector that was set by agreement with VASP."], "caution": "Some of these results are doubtful; see the notes after them.", "values": {"magnetic_order_without_4f_moments": "antiferromagnetic", "kind_of_order_is_decided_in_this_method": false, "net_moment_without_4f_moments_μB_per_formula_unit": 0.0, "site_moments_without_4f_moments_μB": {"Co": [2.45, -2.45], "S2": [0.11, -0.11]}, "list_of_orders": [{"order": "the ground state's order (spins opposed in none of the Co–Co pairs at 3.10 Å and 2/3 at 9.90 Å)", "energy_meV_per_magnetic_atom": -1.1}, {"order": "parallel spins", "energy_meV_per_magnetic_atom": 0}, {"order": "spins opposed in half of the Co–Co pairs at 3.10 Å and none at 9.90 Å", "energy_meV_per_magnetic_atom": 0.4}, {"order": "spins opposed in all of the Co–Co pairs at 3.10 Å and none at 9.90 Å", "energy_meV_per_magnetic_atom": 2.7}]}, "structure": {"cell": {"a": 9.903, "c": 6.196}, "sites": [["Nd", "6c", 0.153, 0.3765, 0], ["Co", "2a", 0, 0, 0.3145], ["Al", "2b", "1/3", "2/3", 0.4237], ["S", "2b", "1/3", "2/3", 0.7826], ["S", "6c", 0.0961, 0.23, 0.5806], ["S", "6c", 0.095, 0.5719, 0.278]], "relaxed_in": "r²SCAN", "starting_structure": "a calculated one from the Materials Project"}, "ground_state": {"method": "r²SCAN", "program": "our DFT code", "energy_above_hull_meV_per_atom": 12}, "notes_on_the_results": {"notes": ["By their coarse meshes of k-points, the list's energies can be several meV off.", "The magnetic order is undecided, since the orders that were compared may have ended in different structures or states. The values are for the one that ends lowest. Spins are parallel out to 9.29 Å, and opposed in 2/3 of the Co–Co pairs at 9.90 Å and in 2/3 at 10.38 Å. The spins form alternating (100) layers, 8.6 Å apart.", "This is the lowest state found from 16 collinear starts. The list's distances and energies, per Co, are from rougher runs with fewer k-points, on one structure close to the final one. With the two compared states relaxed and with the full k-points, this state lies 1.2 meV per Co below parallel spins.", "Parallel spins gain 216 meV per Co over the state to which they first led, and 11.8 over their best final run, when they are relaxed from this order's own structure. The comparison of the orders is with that state.", "In its magnetic order, a distortion shifts atoms by up to 0.02 Å, which is averaged out in the structure that is given.", "Without a U, the gap in r²SCAN of a compound with moments on an open d shell can be several times too narrow."]}}